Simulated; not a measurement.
{"formula": "C4H11B10ClNO3Re", "space_group": "P1", "property": "relaxed structure and formation energy", "method": {"name": "r²SCAN+rVV10", "program": "dft", "known_error": "On molecular and organic crystals with hydrogen in our tests, none with a Hubbard U, it put 14 formation energies 0.1 eV per atom below their measured enthalpies, and made volumes 5% too small, on average. Its competing phases and elements may have used any of our builds. Put on one zero, their energies agreed within 0.13 meV per atom in nine of ten, but about one magnetic run in fifty ended in another state."}, "notes": ["The values with spin–orbit coupling rest on a further run, with no atom moved. All the others leave it out.", "The hull is built from a list of measured and predicted phases of these elements, in the same method. Most of those were relaxed by a learned potential and then loosely by DFT, which in a few left the potential's cell as it was.", "In our tests the cohesive energies of 22 transition metals missed by 0.4 eV per atom on average, and a compound carries its elements' errors in proportion.", "The formation energy leaves out zero-point energy, which matters with so much hydrogen.", "The cohesive energy is relative to free atoms, and not to free molecules.", "An organic compound can lie far above the hull and still keep, since its bonds change only over high barriers.", "The groups are judged by their atoms' distances, and leave out bonds to metals.", "A label such as N1 counts that element's sites, in the structure's order.", "Our list of phases has no other structure of this formula, so none was compared.", "In a crystal of molecules, the gap in r²SCAN+rVV10 was typically 35 to 45% narrower than by G₀W₀ in our tests."], "values": {"formation_energy_eV_per_atom": -0.248, "energy_above_hull_meV_per_atom": 498, "cohesive_energy_eV_per_atom": 4.84, "band_gap_eV": 2.78, "gap_is_direct": false, "least_direct_gap_eV": 2.79, "density_g_per_cm3": 2.27, "volume_Å3_per_atom": 10.65, "magnetic_order": "none", "formation_energy_with_spin_orbit_eV_per_atom": -0.245, "band_gap_with_spin_orbit_eV": 2.76, "least_direct_gap_with_spin_orbit_eV": 2.78, "covalent_groups_of_non_metals_per_formula_unit": {"NO": 1, "C2H11B10Cl": 1, "CO": 2}, "dimensions_of_bonding": 0, "is_polar": true, "nearest_neighbours_Å": {"H–C": 1.08, "C–O": 1.13, "N–O": 1.15, "H–B": 1.18, "B–B": 1.73, "N–Re": 1.8, "B–Cl": 1.83}, "neighbours": {"N1 and N2": "1 O at 1.15 Å and 1 Re at 1.80 to 1.81 Å (O–N–Re 176 to 177°)", "H1, H2, H3, H4, H5, H6, H8, H10, H11, H12, H13, H14, H15, H16, H17, H19, H21 and H22": "1 B at 1.18 to 1.19 Å", "H7, H9, H18 and H20": "1 C at 1.08 Å", "Re1 and Re2": "1 N at 1.80 to 1.81 Å, 4 C (2 at 1.96 to 1.99 and 2 at 2.23 to 2.39 Å) and 1 B at 2.32 to 2.33 Å [more B from 2.41 Å]", "B1 and B11": "1 H at 1.19 Å, 1 C at 1.72 to 1.73 Å and 5 B at 1.80 to 2.03 Å", "B2, B10, B12 and B20": "1 H at 1.18 to 1.19 Å, 1 C at 1.67 to 1.68 Å and 4 B at 1.73 to 1.90 Å", "B3 and B13": "1 H at 1.19 Å, 1 C at 1.71 Å, 3 B at 1.78 to 1.81 Å and 1 Re at 2.32 to 2.33 Å", "B4, B7, B8, B15, B18 and B19": "1 H at 1.19 Å and 5 B at 1.73 to 1.92 Å", "B5 and B14": "1 H at 1.19 Å, 1 C at 1.55 Å and 3 B at 1.77 to 1.97 Å", "B6 and B16": "4 B at 1.76 to 1.85 Å and 1 Cl at 1.83 Å", "B9 and B17": "1 H at 1.19 Å, 2 C at 1.55 to 1.72 Å and 2 B (1 at 1.79 and 1 at 2.01 to 2.03 Å)", "C1, C2, C5 and C6": "1 O at 1.13 to 1.14 Å and 1 Re at 1.96 to 1.99 Å (O–C–Re 175 to 178°)", "C3 and C7": "1 H at 1.08 Å, 4 B at 1.67 to 1.72 Å and 1 Re at 2.39 Å", "C4 and C8": "1 H at 1.08 Å, 3 B at 1.55 to 1.73 Å and 1 Re at 2.23 Å", "O1 and O3": "1 N at 1.15 Å", "O2, O4, O5 and O6": "1 C at 1.13 to 1.14 Å", "Cl1 and Cl2": "1 B at 1.83 Å"}, "lowest_mixture_of_other_formulas": [{"formula": "CH4", "space_group": "I-43m", "share_of_atoms": 0.444, "formation_energy_eV_per_atom": -0.258, "structure_is_from": "the Materials Project"}, {"formula": "B6O", "space_group": "R-3m", "share_of_atoms": 0.198, "formation_energy_eV_per_atom": -0.763, "structure_is_from": "the Materials Project"}, {"formula": "B2O3", "space_group": "Cmc2_1", "share_of_atoms": 0.114, "formation_energy_eV_per_atom": -2.582, "structure_is_from": "the Materials Project"}, {"formula": "ReB2", "space_group": "P6_3/mmc", "share_of_atoms": 0.097, "formation_energy_eV_per_atom": -0.46, "structure_is_from": "the Materials Project"}, {"formula": "BN", "space_group": "P6_3/mmc", "share_of_atoms": 0.065, "formation_energy_eV_per_atom": -1.409, "structure_is_from": "the Materials Project"}, {"formula": "BCl3", "space_group": "P6_3/m", "share_of_atoms": 0.043, "formation_energy_eV_per_atom": -1.172, "structure_is_from": "the Materials Project"}, {"formula": "C", "share_of_atoms": 0.04}], "energy_above_that_mixture_meV_per_atom": 498}, "measured": ["Measured at 110 K: a = 7.147 Å, b = 7.204 Å, c = 14.506 Å, α = 86.49°, β = 86.86° and γ = 67.24° (Hodson et al., Organometallics, 2005; COD 4075865). The relaxed volume is 3.9% smaller. In the measured cell, the relaxed fractional coordinates put every atom but H within 0.09 Å of its measured place, and every H within 0.31 Å. A measured place of H is often rough, above all where it was found with X-rays, which hardly see H and put it too near the atom that it is bonded to.", "Measured: volume 11.08 Å³/atom (110 K, diffraction)."], "structure": {"cell": {"a": 7.066, "b": 7.111, "c": 14.266, "alpha": 86.63, "beta": 86.98, "gamma": 67.46}, "sites": [["N", "1a", 0.0014, -0.0057, 0.0026], ["N", "1a", 0.4132, 0.7526, 0.5365], ["H", "1a", 0.0035, 0.6738, 0.7171], ["H", "1a", 0.0386, 0.9885, 0.6525], ["H", "1a", 0.151, 0.8545, 0.8436], ["H", "1a", 0.1344, 0.0816, 0.2658], ["H", "1a", 0.1957, 0.3467, 0.5977], ["H", "1a", 0.266, 0.5034, 0.9117], ["H", "1a", 0.2608, 0.6948, 0.3224], ["H", "1a", 0.3184, 0.8146, 0.1387], ["H", "1a", 0.3717, 0.2724, 0.3064], ["H", "1a", 0.456, 0.9432, 0.7119], ["H", "1a", 0.4536, 0.3553, 0.7477], ["H", "1a", 0.5656, 0.4197, 0.2255], ["H", "1a", 0.5636, 0.1028, 0.1472], ["H", "1a", 0.6105, 0.4704, 0.4212], ["H", "1a", 0.6208, 0.5417, 0.8157], ["H", "1a", 0.7582, 0.1206, 0.3495], ["H", "1a", 0.764, 0.6864, 0.1044], ["H", "1a", 0.7673, 0.1398, 0.7926], ["H", "1a", 0.7635, 0.4166, 0.6474], ["H", "1a", 0.8673, 0.6746, 0.8952], ["H", "1a", 0.9846, 0.8272, 0.2334], ["H", "1a", 0.9659, 0.4205, 0.2835], ["Re", "1a", 0.4371, 0.9153, 0.4382], ["Re", "1a", 0.9769, 0.2365, 0.9467], ["B", "1a", 0.0331, 0.5094, 0.7516], ["B", "1a", 0.0641, 0.1021, 0.7033], ["B", "1a", 0.1298, 0.0253, 0.8224], ["B", "1a", 0.1554, 0.3009, 0.6752], ["B", "1a", 0.179, 0.4223, 0.8703], ["B", "1a", 0.2965, 0.145, 0.8579], ["B", "1a", 0.3066, 0.0764, 0.7409], ["B", "1a", 0.3082, 0.3128, 0.7646], ["B", "1a", 0.3104, 0.9929, 0.2814], ["B", "1a", 0.4353, 0.8025, 0.1974], ["B", "1a", 0.5706, 0.984, 0.2102], ["B", "1a", 0.584, 0.5688, 0.2485], ["B", "1a", 0.6109, 0.6062, 0.3688], ["B", "1a", 0.676, 0.0108, 0.3304], ["B", "1a", 0.6988, 0.7197, 0.1827], ["B", "1a", 0.7789, 0.7428, 0.3747], ["B", "1a", 0.8006, 0.4481, 0.8148], ["B", "1a", 0.8166, 0.5724, 0.2845], ["B", "1a", 0.8286, 0.8096, 0.258], ["B", "1a", 0.898, 0.3548, 0.7011], ["C", "1a", 0.0949, 0.3124, 0.0524], ["C", "1a", 0.1485, 0.1056, 0.4591], ["C", "1a", 0.3913, 0.7385, 0.3093], ["C", "1a", 0.4449, 0.1076, 0.3096], ["C", "1a", 0.5427, 0.0664, 0.5174], ["C", "1a", 0.6955, 0.3805, 0.9999], ["C", "1a", 0.8916, 0.1939, 0.7913], ["C", "1a", 0.9429, 0.5255, 0.8663], ["O", "1a", 0.0214, 0.8345, 0.033], ["O", "1a", 0.1717, 0.3567, 0.1106], ["O", "1a", 0.3945, 0.646, 0.5967], ["O", "1a", 0.5331, 0.4636, 0.0283], ["O", "1a", 0.6177, 0.147, 0.5604], ["O", "1a", 0.981, 0.2088, 0.469], ["Cl", "1a", 0.5214, 0.0085, 0.9289], ["Cl", "1a", 0.9803, 0.6786, 0.4605]], "relaxed_in": "r²SCAN+rVV10", "before_relaxation": {"source": "a measured one from the Crystallography Open Database", "space_group": "P1", "cell": {"a": 7.147, "b": 7.204, "c": 14.506, "alpha": 86.49, "beta": 86.86, "gamma": 67.24}, "sites": [["N", "1a", 0, 0, 0], ["N", "1a", 0.4195, 0.7474, 0.5323], ["H", "1a", 0.0141, 0.6463, 0.7158], ["H", "1a", 0.0281, 0.9913, 0.6587], ["H", "1a", 0.1481, 0.8613, 0.8428], ["H", "1a", 0.1491, 0.0763, 0.2698], ["H", "1a", 0.1761, 0.3373, 0.6028], ["H", "1a", 0.2471, 0.4973, 0.9098], ["H", "1a", 0.2741, 0.6953, 0.3228], ["H", "1a", 0.3361, 0.8063, 0.1518], ["H", "1a", 0.3561, 0.2663, 0.3118], ["H", "1a", 0.4381, 0.9563, 0.7168], ["H", "1a", 0.4471, 0.3393, 0.7518], ["H", "1a", 0.5591, 0.4373, 0.2218], ["H", "1a", 0.5751, 0.0923, 0.1568], ["H", "1a", 0.6181, 0.4613, 0.4148], ["H", "1a", 0.6551, 0.5183, 0.8258], ["H", "1a", 0.7501, 0.0893, 0.3468], ["H", "1a", 0.7551, 0.6793, 0.1218], ["H", "1a", 0.7841, 0.1493, 0.7948], ["H", "1a", 0.8101, 0.3943, 0.6478], ["H", "1a", 0.8841, 0.6493, 0.8858], ["H", "1a", 0.9511, 0.8373, 0.2208], ["H", "1a", 0.9611, 0.4363, 0.2828], ["Re", "1a", 0.4409, 0.9123, 0.4354], ["Re", "1a", 0.9769, 0.2401, 0.9432], ["B", "1a", 0.0301, 0.5095, 0.7508], ["B", "1a", 0.0648, 0.1014, 0.7054], ["B", "1a", 0.1314, 0.026, 0.8234], ["B", "1a", 0.1544, 0.2987, 0.6762], ["B", "1a", 0.1767, 0.4244, 0.8686], ["B", "1a", 0.2943, 0.1478, 0.8574], ["B", "1a", 0.3057, 0.0769, 0.7423], ["B", "1a", 0.3064, 0.3129, 0.7644], ["B", "1a", 0.3111, 0.9933, 0.2826], ["B", "1a", 0.4353, 0.8043, 0.1987], ["B", "1a", 0.57, 0.9841, 0.2107], ["B", "1a", 0.5851, 0.5712, 0.2487], ["B", "1a", 0.6134, 0.6059, 0.3678], ["B", "1a", 0.6755, 0.0089, 0.3304], ["B", "1a", 0.6975, 0.7213, 0.183], ["B", "1a", 0.78, 0.7427, 0.3733], ["B", "1a", 0.7991, 0.4484, 0.8144], ["B", "1a", 0.8167, 0.5732, 0.284], ["B", "1a", 0.8283, 0.8084, 0.2581], ["B", "1a", 0.8981, 0.3538, 0.7022], ["C", "1a", 0.0954, 0.3142, 0.0492], ["C", "1a", 0.1497, 0.1023, 0.4591], ["C", "1a", 0.3925, 0.7393, 0.3098], ["C", "1a", 0.4458, 0.105, 0.3101], ["C", "1a", 0.5456, 0.0612, 0.5157], ["C", "1a", 0.6927, 0.386, 0.998], ["C", "1a", 0.8915, 0.1949, 0.7924], ["C", "1a", 0.9418, 0.5258, 0.8642], ["O", "1a", 0.02, 0.8426, 0.032], ["O", "1a", 0.1695, 0.3563, 0.1071], ["O", "1a", 0.4031, 0.6408, 0.5918], ["O", "1a", 0.5335, 0.4644, 0.0272], ["O", "1a", 0.6193, 0.14, 0.5587], ["O", "1a", 0.9844, 0.2027, 0.4703], ["Cl", "1a", 0.5188, 0.0139, 0.9267], ["Cl", "1a", 0.9806, 0.6752, 0.457]]}}, "notes_on_the_results": {"notes": ["DFT reaches this structure both by itself and after a learned potential has taken the relaxation's first steps. No distortion of lower symmetry was looked for, except any that an order of spins or orbitals brings, so the crystal may be unstable against one.", "The strongest bonds, judged by their lengths, form separate ReB₁₀C₄O₃NH₁₁Cl groups, and the shortest contact between those is H–H at 2.24 Å. Between atoms other than H it is O–O at 2.99 Å.", "The formation energy is relative to N₂ molecules, H₂ molecules, hcp Re, α-rhombohedral B, graphite, O₂ molecules and Cl₂ molecules.", "No moments survive from a start with parallel spins.", "The band gap is indirect, from the zone-boundary point k = (0.5, 0.5, 0) to the zone-boundary point k = (0.5, 0, 0). The least direct gap lies at the zone-boundary point k = (0.5, 0, 0.5). Here k is in the reciprocal axes of the conventional cell."]}, "run_times": {"relaxation_and_ground_state": ["The learned potential PET-MAD, first guess at the structure, which DFT may not use (62 atoms): 70 s on 4 vCPUs (AMD EPYC).", "r²SCAN+rVV10 single point, 3 runs (62 atoms): from 17 s (12 k-points) to 54 s (18 k-points, spin-polarised) on 16 vCPUs (Intel Xeon), summing to 1.9 min.", "r²SCAN+rVV10 relaxation, 4 runs (62 atoms): from 26 s (18 k-points, 2 steps) to 75 s (18 k-points, 11 steps) on 16 vCPUs (Intel Xeon), summing to 3.4 min.", "r²SCAN+rVV10 single point with band energies, 2 runs (62 atoms, 18 k-points): 19 s (bands at 22 k-points) and 56 s (bands at 53 k-points) on 16 vCPUs (Intel Xeon).", "r²SCAN+rVV10+SOC single point with band energies (62 atoms, 12 k-points, bands at 11 k-points): 58 s on 16 vCPUs (Intel Xeon).", "Together these used 2.1 vCPU-hours."]}}